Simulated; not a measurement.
{"formula": "Cr2FeIr6", "space_group": "Fmmm", "property": "relaxed structure and formation energy", "method": {"name": "r²SCAN", "program": "dft", "known_error": "On magnetic metals in our tests, it missed measured formation enthalpies by 0.08 eV per atom and volumes by 2% on average. Its competing phases and elements may have used any of our builds. Put on one zero, their energies agreed within 0.13 meV per atom in nine of ten, but about one magnetic run in fifty ended in another state."}, "notes": ["A learned potential took the relaxation's first steps, and DFT finished it. No distortion of lower symmetry was looked for, except any that an order of spins or orbitals brings, so the crystal may be unstable against one.", "The values with spin–orbit coupling rest on a further run, with no atom moved and the spins started along c. All the others leave it out.", "The hull is built from a list of measured and predicted phases of these elements, in the same method. Most of those were relaxed by a learned potential and then loosely by DFT, which in a few left the potential's cell as it was.", "In our tests the cohesive energies of 22 transition metals missed by 0.4 eV per atom on average, and a compound carries its elements' errors in proportion.", "The states at the Fermi level are averaged over about 0.1 eV.", "A label such as Ir1 counts that element's sites, in the structure's order.", "The formation energy is relative to antiferromagnetic bcc Cr, ferromagnetic bcc Fe and fcc Ir.", "Our list of phases has no other structure of this formula, so none was compared.", "r²SCAN puts the magnetic metals Cr, Fe and Co too low in energy beside many of their compounds, so one that has been made can seem unstable, most of all where that element is among its competing phases. In our tests, the formation energies of CoSb, Co₂P, Zr₂Co, HfCo₂, FeGe, FeSi and Cr₃Si lay about 0.1 to 0.2 eV per atom above measured ones, but those of Pt's alloys with Cr or Fe (CrPt₃, FePt, FePt₃ and Fe₃Pt) lay about as far below.", "r²SCAN can give a metal moments that are too large, or that the real one lacks, and can choose the wrong order."], "structure": {"cell": {"a": 3.813, "b": 11.241, "c": 11.446}, "sites": [["Cr", "8i", 0, 0, 0.3346], ["Fe", "4a", 0, 0, 0], ["Ir", "8h", 0, 0.3371, 0], ["Ir", "16m", 0, 0.1624, 0.1677]], "relaxed_in": "r²SCAN", "before_relaxation": {"source": "a calculated one from the Alexandria database", "space_group": "Fmmm", "cell": {"a": 3.836, "b": 11.166, "c": 11.484}, "sites": [["Cr", "8i", 0, 0, 0.339], ["Fe", "4a", 0, 0, 0], ["Ir", "8h", 0, 0.3385, 0], ["Ir", "16m", 0, 0.1577, 0.168]]}}, "values": {"formation_energy_eV_per_atom": -0.157, "energy_above_hull_meV_per_atom": 81, "cohesive_energy_eV_per_atom": 6.2, "band_gap_eV": 0.0, "states_at_fermi_level_per_eV_per_atom": 0.73, "unenhanced_sommerfeld_coefficient_mJ_per_K2_per_mol_of_atoms": 1.72, "density_g_per_cm3": 17.78, "volume_Å3_per_atom": 13.63, "magnetic_order": "antiferromagnetic", "kind_of_order_is_decided_in_this_method": true, "net_moment_μB_per_formula_unit": 0.0, "formation_energy_with_spin_orbit_eV_per_atom": -0.16, "band_gap_with_spin_orbit_eV": 0.0, "states_at_fermi_level_with_spin_orbit_per_eV_per_atom": 0.76, "dimensions_of_bonding": 3, "is_polar": false, "nearest_neighbours_Å": {"Cr–Ir": 2.63, "Fe–Ir": 2.64}, "neighbours": {"Cr": "8 Ir (2 at 2.63 and 6 at 2.64 Å), 2 Fe at 2.69 Å and 2 Cr at 2.72 Å [cuboctahedron]", "Fe": "8 Ir (4 at 2.64 and 4 at 2.65 Å) and 4 Cr at 2.69 Å [cuboctahedron]", "Ir1": "2 Cr at 2.63 Å, 2 Fe at 2.64 Å and 8 Ir (4 at 2.71, 2 at 2.73 and 2 at 2.75 Å) [cuboctahedron]", "Ir2": "3 Cr at 2.64 Å, 1 Fe at 2.65 Å and 8 Ir at 2.68 to 2.75 Å [cuboctahedron]"}, "shortest_distances_of_other_pairs_Å": {"Fe–Fe": 3.81}, "lowest_mixture_of_other_formulas": [{"formula": "CrIr3", "space_group": "Pm-3m", "share_of_atoms": 0.667, "formation_energy_eV_per_atom": -0.249, "structure_is_from": "the Materials Project"}, {"formula": "FeIr", "space_group": "Pm-3m", "share_of_atoms": 0.222, "formation_energy_eV_per_atom": -0.2, "structure_is_by_analogy": true}, {"formula": "CrIr", "space_group": "Pmma", "share_of_atoms": 0.111, "formation_energy_eV_per_atom": -0.249, "structure_is_by_analogy": true}], "energy_above_that_mixture_meV_per_atom": 81}, "run_times": {"relaxation_and_ground_state": ["The learned potential PET-OMat, first guess at the structure, which DFT may not use (9 atoms): 11 s on 4 vCPUs (AMD EPYC).", "r²SCAN single point, 10 runs (9 atoms): from 10 s (324 k-points, light settings) to 28 s (324 k-points, spin-polarised, light settings) on 4 vCPUs (AMD EPYC), summing to 3.1 min.", "r²SCAN single point, 12 runs (spin-polarised): from 8 s (18 atoms, 160 k-points, light settings) to 26 s (18 atoms, 180 k-points, light settings) on 16 vCPUs (AMD EPYC), summing to 3.3 min.", "r²SCAN relaxation, 4 runs (spin-polarised): from 27 s (9 atoms, 375 k-points, 10 steps) to 44 s (18 atoms, 180 k-points, 6 steps) on 16 vCPUs (AMD EPYC), summing to 2.3 min.", "r²SCAN single point, 2 runs (9 atoms, spin-polarised, light settings): 47 s (225 k-points) and 53 s (320 k-points) on 4 vCPUs (AMD EPYC).", "r²SCAN single point with band energies (18 atoms, 324 k-points, bands at 147 k-points, spin-polarised): 51 s on 16 vCPUs (AMD EPYC).", "r²SCAN single point with density of states (18 atoms, 96 k-points, 768-point k-mesh for the density of states, spin-polarised): 28 s on 16 vCPUs (AMD EPYC).", "r²SCAN+SOC single point with density of states (18 atoms, 96 k-points, 768-point k-mesh for the density of states): 87 s on 16 vCPUs (AMD EPYC).", "Together these used 2.5 vCPU-hours."]}}